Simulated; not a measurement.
{"formula": "Mn3O4", "space_group": "I4_1/amd", "property": "relaxed structure and ground state", "method": {"name": "vdW-DF3-opt2", "program": "VASP 6.6.1", "in_general": "The crystal is relaxed with density functional theory in VASP, a plane-wave PAW code, using vdW-DF3-opt2, a nonlocal van der Waals functional, with spin. DFT starts from a learned potential's guess (PET-MAD or PET-OMat) where that lies near the starting structure, and from the starting structure too where the guess goes far. A few collinear magnetic orders are tried wherever a moment survives, and the relaxation keeps the starting symmetry unless such an order lowers it. All this is at 0 K, for perfectly ordered crystals, without zero-point energy, spin–orbit coupling or a Hubbard U. VASP gives the energies, forces and stresses, and our own optimiser moves the atoms and the cell, with the stress corrected for the finite cutoff.", "caveats": ["This functional's exchange is a GGA's, which makes a magnetic insulator's gap far too narrow, or closes it. In our test rev-vdW-DF2 gave NiCl₂ 1.0 eV, where HSE06 gave 4.2."]}, "notes": ["This functional's exchange is a GGA's, which makes a magnetic insulator's gap far too narrow, or closes it. In our test rev-vdW-DF2 gave NiCl₂ 1.0 eV, where HSE06 gave 4.2."], "structure": {"origin_choice": 2, "cell": {"a": 5.727, "c": 9.343}, "sites": [["Mn", "4a", 0, 0.75, 0.125], ["Mn", "8d", 0, 0, 0.5], ["O", "16h", 0, 0.0249, 0.256]], "relaxed_in": "vdW-DF3-opt2", "starting_structure": "a measured one from the Crystallography Open Database", "before_relaxation": {"space_group": "I4_1/amd", "origin_choice": 2, "cell": {"a": 5.769, "c": 9.46}, "sites": [["Mn", "4a", 0, 0.75, 0.125], ["Mn", "8d", 0, 0, 0.5], ["O", "16h", 0, 0.0277, 0.2592]]}}, "values": {"volume_Å3_per_atom": 10.94, "density_g_per_cm3": 4.96, "formation_energy_eV_per_atom": -1.765, "band_gap_eV": 0.72, "least_direct_gap_eV": 0.74, "magnetic_order": "antiferromagnetic", "net_spin_moment_μB_per_formula_unit": 0.0, "largest_atomic_spin_moment_μB": 3.68}, "measured": ["Measured at 295 K: a = 5.769 Å and c = 9.460 Å (Baron et al., American Mineralogist 83, 786, 1998; COD 9001963). The relaxed volume is 2.7% smaller. In the measured cell, the relaxed fractional coordinates put every atom within 0.04 Å of its measured place."], "notes_on_the_results": {"notes": ["Relaxed Mn₃O₄: space group I4_1/amd, 14 atoms in the primitive cell, 10.94 Å³ per atom, 4.96 g/cm³", "Neighbours: Mn1 has 4 O at 1.99 Å [MnO₄ tetrahedron, angles 104 to 112°]. Mn2 has 6 O (4 at 1.93 and 2 at 2.28 Å) [MnO₆ octahedron, uneven bonds, angles 84 to 96°]. O has 4 Mn (2 at 1.93, 1 at 1.99 and 1 at 2.28 Å). The shortest Mn–Mn distance is 2.86 Å.", "Formation energy: −1.765 eV per atom, from antiferromagnetic fcc Mn (space group Fm-3m, not its usual form) and O₂ molecules.", "Magnetism: antiferromagnetic, with no net moment. Spins are opposed in all of the Mn2–Mn2 pairs at 2.86 Å and in half at 3.09 Å. The spins form (110) layers 1.0 Å apart, two up and two down. The moments within atomic spheres, whose radii are about 0.4 of each atom's shortest bond and so grow with it, are Mn1 ±3.68, Mn2 ±3.04, O ±0.04 μB.", "This is the lowest state found from 15 collinear starts. On the structure relaxed from parallel spins, rougher runs with fewer k-points give the states these energies in meV per Mn, by the share of pairs that are opposed: this order (all of Mn2–Mn2 at 2.90 Å, half of Mn1–Mn2 at 3.44 Å and all of Mn1–Mn1 at 3.73 Å), −156; half of Mn2–Mn2 at 2.90 Å, 3/4 of Mn1–Mn2 at 3.44 Å and none of Mn1–Mn1 at 3.73 Å, −152; all of Mn2–Mn2 at 2.90 Å, half of Mn1–Mn2 at 3.44 Å and half of Mn1–Mn1 at 3.73 Å, −151; parallel, 0. With each relaxed and with the full k-points, this state lies 171 meV per Mn below parallel spins. The list leaves out further states, from −146 up. In the list, the state at 0 is a metal.", "This order strains the crystal by up to 0.8% and shifts atoms by up to 0.05 Å, which is averaged out in the structure above. Before that averaging, Mn2 has 6 O (4 at 1.90 to 1.95 and 2 at 2.28 to 2.29 Å).", "Band gap (vdW-DF3-opt2): 0.72 eV, indirect, from a point near k = (0.32, 0.32, 0) to a point near k = (0.5, 0.5, 0.33). The least direct gap is 0.74 eV, at a point near k = (0.5, 0.5, 0.33). Here k is in the reciprocal axes of the conventional cell."]}, "run_times": {"this_calculation": ["VASP, vdW-DF3-opt2 single point, 16 runs (14 atoms, spin-polarised): from 56 s (3×3×3 k-mesh, light settings) to 4.5 min (5×5×5 k-mesh, light settings) on 16 vCPUs, summing to 43 min.", "VASP, vdW-DF3-opt2 single point, 6 runs (28 atoms, 64 k-points, spin-polarised): from 5.6 min (light settings) to 8.7 min on 32 vCPUs, summing to 45 min.", "The learned potential PET-OMat, finite-difference Hessian to precondition DFT's relaxation, 5 runs: from 11 s (14 atoms) to 16 s (28 atoms) on 4 vCPUs (AMD EPYC), summing to 62 s.", "VASP, vdW-DF3-opt2 relaxation, 4 runs (14 atoms, spin-polarised): from 5.3 min (5×5×5 k-mesh, 4 steps) to 16 min (75 k-points, 6 steps) on 16 vCPUs (AMD EPYC), summing to 40 min.", "VASP, vdW-DF3-opt2 relaxation (28 atoms, 36 k-points, spin-polarised, 4 steps): 21 min on 32 vCPUs (AMD EPYC).", "VASP, vdW-DF3-opt2 single point with band energies (14 atoms, 128 k-points, bands at 303 k-points, spin-polarised): 24 min on 16 vCPUs (AMD EPYC).", "Together these used 64 vCPU-hours."]}}